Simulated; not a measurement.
{"formula": "K2Zn6O7", "space_group": "P4_2/mnm", "property": "electric field gradients and quadrupole couplings", "method": {"name": "r²SCAN", "program": "dft", "known_error": "In our tests on 74 crystals, 83 quadrupole couplings of various elements lay typically 10% from the measured ones, and within 25% four times in five, though small ones can be far off."}, "notes": ["The gradients are for atoms at rest. Vzz is the tensor's principal value of largest size. A coupling is the size of eQVzz/h, for the isotope's tabulated quadrupole moment Q (Stone, IAEA, INDC(NDS)-0833, 2021). A site's number counts its element's sites in the structure's order.", "The remaining notes are on the crystal's structure and ground state.", "The gap of an oxide of Zn, Cd, In or tetravalent Sn in r²SCAN is often half the real one."], "structure": {"cell": {"a": 10.823, "c": 3.318}, "sites": [["K", "4f", 0.3579, 0.3579, 0], ["Zn", "4f", 0.1214, 0.1214, 0], ["Zn", "8i", 0.1521, 0.5869, 0], ["O", "2a", 0, 0, 0], ["O", "4g", 0.3075, 0.6925, 0], ["O", "8i", 0.0042, 0.6878, 0]], "relaxed_in": "r²SCAN", "starting_structure": "a measured one from the Crystallography Open Database"}, "values": {"sites": {"K": {"Vzz_1e21_V_per_m2": -0.98, "asymmetry": 0.56, "isotope": "39K", "quadrupole_coupling_size_MHz": 1.43, "highest_NQR_line_MHz": 0.754}, "Zn1": {"Vzz_1e21_V_per_m2": 12.1, "asymmetry": 0.43, "Vzz_axis": "at right angles to c", "isotope": "67Zn", "quadrupole_coupling_size_MHz": 35.8, "highest_NQR_line_MHz": 10.4}, "Zn2": {"Vzz_1e21_V_per_m2": 5.25, "asymmetry": 0.25, "Vzz_axis": "at right angles to c", "isotope": "67Zn", "quadrupole_coupling_size_MHz": 15.5, "highest_NQR_line_MHz": 4.59}, "O1": {"Vzz_1e21_V_per_m2": 11.0, "asymmetry": 0.17, "isotope": "17O", "quadrupole_coupling_size_MHz": 6.79, "highest_NQR_line_MHz": 2.03}, "O2": {"Vzz_1e21_V_per_m2": -2.74, "asymmetry": 0.02, "isotope": "17O", "quadrupole_coupling_size_MHz": 1.7, "highest_NQR_line_MHz": 0.509}, "O3": {"Vzz_1e21_V_per_m2": -3.87, "asymmetry": 0.05, "isotope": "17O", "quadrupole_coupling_size_MHz": 2.39, "highest_NQR_line_MHz": 0.718}}}, "ground_state": {"method": "r²SCAN", "program": "dft", "energy_above_hull_meV_per_atom": 6, "magnetic_order": "none"}, "notes_on_the_results": {"notes": ["The remaining notes are on the crystal's structure and ground state.", "The crystal's relaxation began in space group P4_2nm with 30 atoms in the primitive cell, and ended within 0.03 Å of the higher symmetry of space group P4_2/mnm."]}, "run_times": {"this_property": ["r²SCAN single point with electric field gradients (30 atoms, 108 k-points): 54 s on 4 vCPUs (AMD EPYC)."]}}